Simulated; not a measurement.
{"formula": "Sc2AgZn", "space_group": "Fm-3m", "property": "orbital make-up of the electronic states", "method": {"name": "r²SCAN, with Löwdin's projections of the states", "program": "our DFT code", "known_error": "In our tests on 61 crystals, our DFT code and VASP agreed within 0.05 eV on a centre and 1 point on a share nine times in ten, but another choice of orbitals often changes a share by 10 to 60% of itself, and typically moves a centre by 0.1 eV, or by 0.3 for an early metal's d and 0.7 for a metal's p."}, "notes": ["Our DFT code projects the states on free atoms' orbitals, made orthogonal by Löwdin's method, and our own script averages over energy, so counts and shares are approximate.", "A shell's centre is the mean energy of the middle 80% of its filled states, over all its element's atoms, and its marks are the means around their 10% and 90% points. Its count includes its share of the bonds, so a formally empty shell has one too.", "In our tests against measurement (in arXiv:1505.05245 and arXiv:2007.11150), r²SCAN put the d states of Zn and Cd 1.6 to 3.2 eV too high.", "Energies are from the Fermi level, and states are counted down to −12 eV, or −17 for Sc 3d and Zn 3d. A shell may have gaps between its marks, so its centre is a mean and needn't be a level. Weight in a distant band can pull a mark far out, and the centre too.", "Densities of states are of both spins, and are converged to about 5%, except beside narrow peaks and in dips. Those at the Fermi level are averaged over about 0.1 eV, so beside a steep edge they take in its tail.", "The rest of the states lies in shells that aren't named, such as most elements' outer s, or in no orbital, as between the atoms. Most metals' empty p shells aren't projected on, so their neighbours' counts and shares take in part of that weight.", "The d shell of Sc is wide enough to take in part of the neighbours' states, so its weight in the filled states and at the Fermi level can be too high."], "structure": {"cell": {"a": 6.757}, "sites": [["Sc", "8c", 0.25, 0.25, 0.25], ["Ag", "4a", 0, 0, 0], ["Zn", "4b", 0.5, 0.5, 0.5]], "relaxed_in": "r²SCAN", "starting_structure": "a calculated one from the Materials Project"}, "values": {"filled_shells": {"Sc 3d": {"electrons_per_atom": 2.0, "centre_eV": -1.66, "lower_mark_eV": -5.0, "upper_mark_eV": -0.2}, "Ag 4d": {"electrons_per_atom": 9.7, "centre_eV": -5.4, "lower_mark_eV": -5.7, "upper_mark_eV": -4.9}, "Zn 3d": {"electrons_per_atom": 9.9, "centre_eV": -7.23, "lower_mark_eV": -7.3, "upper_mark_eV": -7.2}}, "states_at_the_fermi_level_per_eV_per_atom": 0.71, "mean_states_per_eV_per_atom_in_ranges_from_the_fermi_level": {"−1.5 to 0 eV": 0.66, "−0.3 to 0 eV": 0.65, "0 to 0.3 eV": 0.8, "0 to 1.5 eV": 1.0}, "shares_at_the_fermi_level_percent": {"Sc 3d": 69, "Ag 4d": 3, "the rest": 27}, "states_at_the_fermi_level_per_eV_per_atom_of_its_element": {"Sc 3d": 0.98, "Ag 4d": 0.087, "Zn 3d": 0.011}}, "ground_state": {"method": "r²SCAN", "program": "our DFT code", "energy_above_hull_meV_per_atom": 13, "magnetic_order": "none"}, "notes_on_the_results": {"notes": ["Within 1.5 eV of the Fermi level the density of states, per eV and atom and averaged over about 0.1 eV, is highest (1.91) at +0.40 eV. It stays above half of that from +0.23 to +0.58 eV. Within 1.5 eV of the Fermi level it is lowest (0.19) at +0.75 eV."]}, "run_times": {"this_property": ["Our DFT code, r²SCAN single point with density of states (4 atoms, 9×9×9 k-mesh, 17×17×17 k-mesh for the density of states): 11 s on 4 vCPUs (AMD EPYC)."]}}